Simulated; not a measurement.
{"formula": "MnTiO3", "space_group": "R-3", "property": "the optical frequencies, with the atoms that move in each", "method": {"name": "lattice dynamics at Γ, starting from the crystal as relaxed in vdW-DF2", "program": "VASP 6.6.1", "run_in": "vdW-DF2", "as_run": ["VASP calculated the vibrations at Γ from displacements in vdW-DF2, for the relaxed crystal, in its magnetic order."], "in_general": "The harmonic frequencies at the zone centre of the primitive cell are calculated in the ground state's own method and magnetic order, for a metal or an insulator. They leave out the longitudinal shift, anharmonicity and the rest of the zone, so they can't show that a crystal is stable. Against 15 or more crystals' measurements, r²SCAN's and HSE06's highest frequency was typically 2 or 3% off, more if soft. Our DFT code gives the force constants, or VASP the forces on displaced atoms, from which our own scripts take them. The scripts impose the crystal's symmetry and the acoustic sum rule, and find the modes."}, "notes": ["VASP calculated the vibrations at Γ from displacements in vdW-DF2, for the relaxed crystal, in its magnetic order."], "structure": {"cell": {"a": 5.218, "c": 14.562}, "sites": [["Mn", "6c", 0, 0, 0.1417], ["Ti", "6c", 0, 0, 0.3541], ["O", "18f", 0.0135, 0.3711, 0.9221]], "relaxed_in": "vdW-DF2", "starting_structure": "a measured one from the Crystallography Open Database"}, "values": {"lowest_optical_vibration_at_Γ_in_cm⁻¹": 145, "highest_vibration_at_Γ_without_the_longitudinal_shift_in_cm⁻¹": 608}, "notes_on_the_results": {"notes": ["Optical vibrations at Γ in cm⁻¹, each with the element that has the largest share of its kinetic energy: 145 (90% Mn), 173 (×2, 89% Mn), 186 (×2, 55% Mn), 193 (54% Mn), 224 (88% Ti), 245 (×2, 89% O), 253 (×2, 69% O), 292 (×2, 52% O), 343 (76% O), 345 (99% O), 373 (×2, 90% O), 422 (56% O), 429 (×2, 66% O), 432 (100% O), 467 (×2, 86% O), 546 (×2, 86% O), 595 (98% O), 608 (94% O). In a polar crystal these are the transverse frequencies.", "Each element's frequency in cm⁻¹, if one of its atoms moved in every primitive cell, all in step, with the other atoms held, as a root mean square over sites and directions: Mn 175, Ti 313 and O 401. The root mean square of all the frequencies at Γ, with the three acoustic ones as zero, is 349 cm⁻¹."]}, "run_times": {"this_calculation": ["VASP, vdW-DF2 forces in one displaced cell for Γ phonons, 10 runs (10 atoms, 6×6×6 k-mesh, spin-polarised): 5.2 to 7.6 min each on 16 vCPUs, summing to 64 min."]}}